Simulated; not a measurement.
{"formula": "BaAuAl2Ge", "space_group": "I4mm", "property": "optical response and colour of a metal", "method": {"name": "r²SCAN", "program": "dft", "known_error": "In our tests on 21 metals, its reflectance near 633 nm missed the measured one by 4 percentage points in the median, but by 19 to 28 in copper, TiN and AuAl₂, and in an earlier test by 38 in VN."}, "notes": ["The spectrum is that of independent particles, without local fields or spin–orbit coupling. The free electrons' damping isn't calculated, but taken as 0.1 eV. The transitions between bands are smeared by 0.1 eV, and their lifetimes, which would smooth peaks and dips, are left out.", "A reflectance is a flat surface's at normal incidence, and the colour is that of its mirror reflection in daylight. They and ε are means over polarisations. The film is free-standing and has that mean ε, and the sunlight is AM1.5G. The sphere is far smaller than the wavelength, and a value for a range is a mean over photon energy. The dip is the lowest clear local minimum from 390 to 750 nm, and its place is only rough.", "r²SCAN puts the filled d bands of Au too high, so any transitions from them begin too low, in a true metal by some tenths of an eV.", "The lowest plasmon is taken as the first energy at which ε₁ rises through zero with an ε₂ under 2, or under 5 if that zero is sharp. The strongest peak of energy loss can lie far higher. Over 8 eV ε₁ often grazes zero, so the plasmon can be many eV wide, and another zero could have counted. Its energy hasn't been tested against measurement."], "structure": {"cell": {"a": 4.445, "c": 11.378}, "sites": [["Ba", "2a", 0, 0, 0], ["Au", "2a", 0, 0, 0.3586], ["Al", "4b", 0, 0.5, 0.2466], ["Ge", "2a", 0, 0, 0.6061]], "relaxed_in": "r²SCAN", "starting_structure": "a calculated one from the Open Quantum Materials Database"}, "values": {"unscreened_plasma_energy_of_free_electrons_eV": 3.85, "least_unscreened_plasma_energy_over_polarisations_eV": 1.96, "polarisation_of_plasmon_and_onset": "across c", "lowest_plasmon_eV": 12.54, "interband_onset_eV": null, "reflectance_percent": {"450 nm": 56, "550 nm": 54, "633 nm": 49, "650 nm": 47}, "permittivity_at_633_nm": {"ε1": 11, "ε2": 22}, "dip_in_reflectance": {"wavelength_nm": 740, "reflectance_percent": 43}, "interband_ε2": {"0.5 eV": 59, "0.75 eV": 36, "1 eV": 20, "1.25 eV": 16, "1.5 eV": 14, "2 eV": 22, "3 eV": 16, "5 eV": 6.5}, "colour_CIELAB": {"L*": 78, "a*": -3, "b*": -2, "C*": 4}, "sunlight_absorbed_by_an_opaque_piece_percent": 45, "daylight_through_a_10_nm_film_percent": 19, "width_of_hyperbolic_range_eV": 0.0, "absorption_of_a_small_sphere_in_water_um2_per_um3": {"400 to 700 nm": 12, "700 to 1350 nm": 7.2}, "mean_interband_ε2_from_800_to_2500_nm": 27}, "ground_state": {"method": "r²SCAN", "program": "dft", "energy_above_hull_meV_per_atom": 0, "magnetic_order": "none"}, "notes_on_the_results": {"notes": ["The free electrons' plasma energy is 3.85 eV (4.5 across c and 2.0 along c). The plasmon is given for light polarised across c, where the crystal conducts best. That polarisation's ε₁ first rises through zero at 1.51 eV, but with an ε₂ of 12 that is too damped to count as a plasmon. The lowest zero that is sharp, or has little loss, is the plasmon at 12.54 eV.", "Up to 8 eV, the mean ε₂ of the transitions between bands has local peaks of 58 at 0.5 eV and 25 at 2.3 eV. For light polarised across c, the ε₂ of the transitions between bands is already over 1 at 0.3 eV, the lowest energy that is looked at, so no onset is given. A clear window, in which it stays under 1 just above the plasmon, is looked for only where the plasmon lies under 5 eV.", "At 633 nm, by axis, ε is 9.8 + 16i across c and 13 + 34i along c. Depending on the polarisation, it reflects 44% across c and 58% along c, a contrast of 14 points.", "Between 0.5 and 5 eV, a small sphere of it in water absorbs with its most prominent peak at 1.50 eV, where its cross-section for each volume is 10 μm² per μm³ and ε is −0.17 + 12i for the polarisation that absorbs most. By 5 eV that cross-section has risen further, to 82. The sphere's plasmon needs ε₁ near −3.5 and a small ε₂.", "From 0.3 eV, the lowest energy that is looked at, to 1.50 eV, ε₁ is negative for one polarisation and positive for another, and that is the widest of several such stretches. But to count as hyperbolic it has to be larger in size than ε₂ in both, and no such range is 0.05 eV wide. Within that stretch it comes nearest at 0.32 eV, where ε is −99 + 95i across c and 17 + 16i along c."]}, "run_times": {"this_property": ["r²SCAN single point with independent-particle optics (5 atoms, 512 k-points, 38 empty bands): 3.7 min on 4 vCPUs (AMD EPYC)."]}}